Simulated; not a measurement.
{"formula": "Ag2CdSiTe4", "space_group": "I-42m", "property": "doping limits", "method": {"name": "r²SCAN+rVV10 supercells of the charged native defects, at one k-point, corrected for their size, and set against HSE06's band edges", "program": "VASP 6.6.1, with our DFT code for the band edges and the permittivity, and pydefect 0.10.1 for the correction", "known_error": "Where two crystals' limits differed by 0.75 eV or more, the one with the lower value had reached the higher measured carrier density in 26 of 26 p-type pairs, mostly against three oxides, and 36 of 47 n-type ones, and in wide gaps the limits can be too hopeful by 0.7 eV or more."}, "notes": ["A limit is the Fermi level at which the first of these native defects costs nothing, and says nothing of whether a dopant dissolves or is shallow.", "The remaining notes are on the crystal's structure and ground state.", "r²SCAN+rVV10 puts Cu's and Ag's filled d levels too high, so such a compound's gap is typically 0.6 to 1.1 eV too narrow, and can close.", "With spin–orbit coupling a gap in r²SCAN+rVV10 is usually too narrow, so it needn't be nearer the real one than the gap without."], "caution": "Some of these results are doubtful; see the notes after them.", "values": {"host_band_gap_eV": 1.11, "p_type_limit_above_valence_band_eV": 0.07, "n_type_limit_below_conduction_band_eV": 0.62, "growth_for_these_limits": "the best for each doping"}, "structure": {"cell": {"a": 6.269, "c": 12.613}, "sites": [["Ag", "4d", 0, 0.5, 0.25], ["Cd", "2a", 0, 0, 0], ["Si", "2b", 0, 0, 0.5], ["Te", "8i", 0.2276, 0.2276, 0.3785]], "relaxed_in": "r²SCAN+rVV10", "starting_structure": "a calculated one, made by putting other elements into a structure from the Materials Project or the Crystallography Open Database and relaxing it with the learned potential PET-OMat"}, "ground_state": {"method": "r²SCAN+rVV10", "program": "our DFT code", "energy_above_hull_meV_per_atom": 13, "magnetic_order": "none"}, "notes_on_the_results": {"notes": ["The limits are from vacancies of Ag, Cd, Si and Te; the vacancy of a whole SiTe₄ ion; interstitial Ag, Cd, Si and Te; the antisites Te on Ag, Te on Cd, Te on Si, Ag on Te, Cd on Te, Cd on Ag, Si on Ag, Si on Cd, Ag on Cd, Cd on Si and Si on Te. Net charges are in brackets, with any spin. With its electrons paired, each is taken at its usual charges, or, if it has none, at growing charges of both signs, up to one that is too great for it, and beyond 4 only as far as its ions' full charges lead. Unpaired electrons are tried where one of those states has a level for them. A listed state needn't be the defect's stable one anywhere in the gap, and at a high charge may include carriers that the host traps beside it. No molecular ion was calculated as an interstitial. The supercell has 48 atoms, and its images lie 11.7 Å apart. There, at one mean-value k-point, away from Γ, VASP relaxed 67 defect structures with PBEsol, and then, with r²SCAN+rVV10, each defect's best at each charge that it held. A relaxation stops, often at its first step in the second functional, once it is predicted to gain under 4 meV more in the first or 8 meV in the second, and that gain is counted. One that runs out of steps may have up to 50 meV left. The size correction (after Kumagai and Oba) uses a static permittivity of 11.0 to 12.1 by axis.", "Aligned by the mean electrostatic potential, HSE06's valence-band top lies 0.29 eV below r²SCAN+rVV10's, and its conduction-band bottom 0.19 eV above r²SCAN+rVV10's, whose gap is 0.64 eV with the supercell's settings. These values leave out spin–orbit coupling, which narrows the ground state's gap by 0.19 eV. The chemical potentials are bounded by the crystal's competing phases, calculated in our DFT code with r²SCAN+rVV10 at 0 K. Any lower form of its own formula is ignored. These energies put the crystal 13 meV per atom above its competing phases of other formulas, which is within the functional's error, so it is taken as level with them, which narrows the chemical potentials' range or fixes them.", "p-type limit: 0.07 eV, counted from the valence-band top into the gap. With the Fermi level there, Cd on Ag (+) costs nothing. By HSE06's edges that is too near the edge to tell whether p-type doping is hindered. This is with chemical potentials, counted from the elements at 0 K, of −0.13 eV for Ag, −1.03 eV for Cd, −0.25 eV for Si and 0.00 eV for Te, in equilibrium with elemental Te, solid CdTe from the Materials Project, solid SiTe₂ (structure by analogy) and solid Ag₈SiTe₆ from Alexandria. The limit depends on how stable solid SiTe₂ and solid Ag₈SiTe₆ really are, for which only a predicted structure was used.", "In that growth, with the Fermi level at the valence-band top, the formation energies, in the order in which the donors would pin it, are −0.07 eV for Cd on Ag (+), 0.38 eV for interstitial Ag (+), 1.36 eV for Si on Ag (3+), 1.14 eV for Te on Cd (2+), 1.18 eV for interstitial Cd (2+), 1.90 eV for Te on Ag (3+), 1.47 eV for Te on Si (2+), 1.50 eV for Si on Ag (2+, spin 1/2), 1.54 eV for Si on Cd (2+), 1.57 eV for Te on Ag (2+, spin 1/2), 0.85 eV for Te on Cd (+, spin 1/2), 1.84 eV for interstitial Si (2+), 2.04 eV for the Te vacancy (2+), 1.08 eV for Te on Ag (+), 1.11 eV for Si on Cd (+, spin 1/2), 1.23 eV for Te on Si (+, spin 1/2), 3.17 eV for Cd on Te (2+), 1.77 eV for interstitial Cd (+, spin 1/2), 2.07 eV for Ag on Te (+), 2.15 eV for the Te vacancy (+, spin 1/2), 2.25 eV for interstitial Si (+, spin 1/2) and 2.56 eV for Cd on Te (+, spin 1/2). Where a defect costs more at a greater charge, by these energies it never takes that charge with the Fermi level in the gap. For the SiTe₄ vacancy (4+) there is only a rough estimate from PBEsol, by which it would pin the Fermi level later. Cd on Ag (+) has 4 Te at 2.83 Å, where Ag had 4 Te at 2.75 Å.", "n-type limit: 0.62 eV, counted from the conduction-band bottom into the gap. With the Fermi level there, the Ag vacancy (−) costs nothing. This is with chemical potentials, counted from the elements at 0 K, of −0.12 eV for Ag, −1.02 eV for Cd, −0.23 eV for Si and −0.01 eV for Te, in equilibrium with solid CdTe from the Materials Project, solid SiTe₂ (structure by analogy), solid Ag₈SiTe₆ from Alexandria and solid Si₂Te₃ from our own calculations. The limit depends on how stable solid Ag₈SiTe₆ and solid Si₂Te₃ really are, for which only a predicted structure was used.", "In that growth, with the Fermi level at the conduction-band bottom, the formation energies, in the order in which the acceptors would pin it, are −0.62 eV for the Ag vacancy (−), −0.59 eV for Ag on Cd (−), −0.56 eV for the Cd vacancy (2−), −0.03 eV for Cd on Si (2−), 0.33 eV for the Cd vacancy (−, spin 1/2), 1.09 eV for the Si vacancy (3−, spin 1/2), 1.48 eV for the Si vacancy (4−), 0.41 eV for Cd on Si (−, spin 1/2), 2.36 eV for Ag on Te (3−), 1.84 eV for the Te vacancy (2−), 1.95 eV for Si on Te (2−), 2.11 eV for Ag on Te (2−, spin 1/2), 2.43 eV for interstitial Te (2−), 2.47 eV for Cd on Te (2−), 1.57 eV for Ag on Te (−), 1.76 eV for Si on Te (−, spin 1/2), 2.06 eV for the Te vacancy (−, spin 1/2) and 2.80 eV for Cd on Te (−, spin 1/2). Where a defect costs more at a greater charge, by these energies it never takes that charge with the Fermi level in the gap. For interstitial Te (−) there is only a rough estimate from PBEsol, by which it would pin the Fermi level later. Around the Ag vacancy (−), its 4 nearest Te (at first 2.75 Å away) move about 0.25 Å inwards.", "Interstitial Si (4+), interstitial Si (3+), Te on Cd (4+), Te on Cd (3+), Ag on Te (3+), Ag on Te (2+), Cd on Te (4+) and Cd on Te (3+) are left out, since each doesn't hold that charge here, and takes electrons from the valence band or from distant atoms. Cd on Te (4−) and Cd on Te (3−) are left out, since each doesn't hold that charge here, and gives electrons to the conduction band or to distant atoms. Whether a defect holds a charge was tested only in PBEsol or r²SCAN, so a state that is left out might be held with the Fermi level between r²SCAN's band edge and HSE06's. The p-type limit lies beyond r²SCAN's own band edge, so such a state could pin the Fermi level sooner. A hole or an electron in a wide orbital that is made of a band's own states is taken to move with that band's edge from r²SCAN to HSE06. The formation energies above include that change, which is 0.29 eV for Te on Ag (2+, spin 1/2), 0.58 eV for Cd on Te (2+), 0.58 eV for Si on Cd (2+) and 0.29 eV for the Cd vacancy (−, spin 1/2)."]}, "run_times": {"this_property": ["Our DFT code, r²SCAN single point, 2 runs (8 atoms): 8 s (36 k-points) and 8 s (147 k-points) on 4 vCPUs (AMD EPYC).", "Our DFT code, r²SCAN single point with band energies, 5 runs (8 atoms): from 7 s (5×5×5 k-mesh, bands at 11 k-points) to 16 s (5×5×5 k-mesh, bands at 61 k-points) on 4 vCPUs, summing to 55 s.", "Our DFT code, HSE06 single point with band energies (8 atoms, 75 k-points, bands at 2 k-points): 79 s on 16 vCPUs (AMD EPYC).", "Our DFT code, HSE06 single point (8 atoms, 75 k-points): 25 s on 16 vCPUs (Intel Xeon 6975P-C).", "Our DFT code, r²SCAN DFPT Γ-point phonons, permittivity and Born charges with their ground state (8 atoms, 147 k-points, further k-points of its own for the field's response): 4.5 min on 4 vCPUs (Intel Xeon 6975P-C).", "pydefect, finite-size charge corrections, 108 runs: 2 to 3 s each on 4 vCPUs, summing to 3.8 min.", "Its runs, timed or not, include those on the perfect crystal, and any on an element, but not those behind its hull of competing phases."]}}